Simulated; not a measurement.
{"formula": "La3Al4Ge4", "space_group": "C2/m", "property": "relaxed structure and formation energy", "method": {"name": "r²SCAN", "program": "dft", "known_error": "On alloys and other crystals with few anions or none in our tests, it missed measured formation enthalpies by 0.05 eV per atom and volumes by 1.5% on average. Its competing phases and elements may have used any of our builds. Put on one zero, their energies agreed within 0.13 meV per atom in nine of ten, but about one magnetic run in fifty ended in another state."}, "notes": ["The hull is built from a list of measured and predicted phases of these elements, in the same method. Most of those were relaxed by a learned potential and then loosely by DFT, which in a few left the potential's cell as it was.", "The states at the Fermi level are averaged over about 0.1 eV.", "A label such as La1 counts that element's sites, in the structure's order.", "The formation energy is relative to double hcp La, fcc Al and diamond Ge.", "Our list of phases has no other structure of this formula, so none was compared."], "values": {"formation_energy_eV_per_atom": -0.589, "energy_above_hull_meV_per_atom": 99, "cohesive_energy_eV_per_atom": 4.38, "band_gap_eV": 0.0, "states_at_fermi_level_per_eV_per_atom": 0.31, "unenhanced_sommerfeld_coefficient_mJ_per_K2_per_mol_of_atoms": 0.72, "density_g_per_cm3": 5.44, "volume_Å3_per_atom": 22.61, "magnetic_order": "none", "dimensions_of_bonding": 3, "is_polar": false, "nearest_neighbours_Å": {"Al–Ge": 2.47, "La–Ge": 3.2}, "neighbours": {"La1": "8 Ge (4 at 3.28 and 4 at 3.31 Å) and 4 Al (2 at 3.30 and 2 at 3.36 Å)", "La2": "6 Ge (2 at 3.20, 1 at 3.33 and 3 at 3.36 Å) and 7 Al at 3.26 to 3.58 Å", "Al1": "3 Ge (2 at 2.47 and 1 at 2.50 Å) and 6 La at 3.27 to 3.36 Å", "Al2": "4 Ge (1 at 2.56, 2 at 2.84 and 1 at 2.91 Å), 2 Al at 2.71 Å and 3 La (1 at 3.26 and 2 at 3.58 Å) [2 more Al at 3.42 Å]", "Ge1": "5 Al at 2.50 to 2.91 Å and 4 La (2 at 3.20 and 2 at 3.36 Å)", "Ge2": "2 Al at 2.47 Å, 1 Ge at 2.52 Å and 6 La at 3.28 to 3.36 Å"}, "lowest_mixture_of_other_formulas": [{"formula": "LaAlGe", "space_group": "I4_1md", "share_of_atoms": 0.545, "formation_energy_eV_per_atom": -0.803, "structure_is_from": "the Materials Project"}, {"formula": "LaAl2Ge2", "space_group": "P-3m1", "share_of_atoms": 0.455, "formation_energy_eV_per_atom": -0.549, "structure_is_from": "the Materials Project"}], "energy_above_that_mixture_meV_per_atom": 99}, "structure": {"cell": {"a": 26.909, "b": 4.246, "c": 4.365, "beta": 94.25}, "sites": [["La", "2a", 0, 0, 0], ["La", "4i", 0.3587, 0, 0.934], ["Al", "4i", 0.0938, 0, 0.5335], ["Al", "4i", 0.2482, 0, 0.1926], ["Ge", "4i", 0.1868, 0, 0.614], ["Ge", "4i", 0.4531, 0, 0.4727]], "relaxed_in": "r²SCAN", "before_relaxation": {"source": "a calculated one from the Alexandria database", "space_group": "C2/m", "cell": {"a": 27.228, "b": 4.251, "c": 4.314, "beta": 95.64}, "sites": [["La", "2a", 0, 0, 0], ["La", "4i", 0.357, 0, 0.9095], ["Al", "4i", 0.0944, 0, 0.551], ["Al", "4i", 0.2496, 0, 0.2106], ["Ge", "4i", 0.1884, 0, 0.6417], ["Ge", "4i", 0.4526, 0, 0.4621]]}}, "notes_on_the_results": {"notes": ["DFT reaches this structure both by itself and after a learned potential has taken the relaxation's first steps. No distortion of lower symmetry was looked for, except any that an order of spins or orbitals brings, so the crystal may be unstable against one.", "No lower state came from starting with parallel or opposed spins."]}, "run_times": {"relaxation_and_ground_state": ["The learned potential PET-MAD, first guess at the structure, which DFT may not use (11 atoms): 16 s on 4 vCPUs (Intel Xeon).", "r²SCAN single point, 6 runs (11 atoms): from 11 s (144 k-points, light settings) to 25 s (49 k-points, spin-polarised) on 4 vCPUs (AMD EPYC), summing to 1.8 min.", "r²SCAN single point, 8 runs: from 6 s (11 atoms, 400 k-points) to 26 s (22 atoms, 80 k-points, spin-polarised, light settings) on 16 vCPUs (AMD EPYC), summing to 97 s.", "r²SCAN relaxation, 4 runs (11 atoms): from 11 s (81 k-points, 6 steps) to 21 s (400 k-points, 6 steps) on 16 vCPUs (AMD EPYC), summing to 70 s.", "r²SCAN single point with band energies (11 atoms, 200 k-points, bands at 256 k-points): 22 s on 16 vCPUs (AMD EPYC).", "Together these used 59 vCPU-minutes."]}}